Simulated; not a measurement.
{"formula": "HfZr3N2", "space_group": "P-3m1", "property": "magnetic moments under pressure", "method": {"name": "r²SCAN, from cells of slightly less and more volume with the shape and atoms relaxed, at 0 K", "program": "dft", "known_error": "In our tests of r²SCAN on three strongly magnetic metals, the net moment's fall with pressure was within 12% of the measured one in two of them, but three times too small in YFe₂, and in 29 crystals whose d ln m/d ln V was 1 or more, another meta-GGA found no magnetic order in half, and typically differed by a factor of two in the rest."}, "notes": ["The values leave out spin–orbit coupling."], "caution": "Some of these results are doubtful; see the notes after them.", "values": {"log_moment_slope_with_log_volume": null, "hydrostatic_bulk_modulus_GPa": 164}, "structure": {"cell": {"a": 6.531, "c": 5.241}, "sites": [["Hf", "2d", "1/3", "2/3", 0.233], ["Zr", "6i", 0.1665, 0.8335, 0.7535], ["N", "1a", 0, 0, 0], ["N", "3e", 0.5, 0, 0]], "relaxed_in": "r²SCAN", "starting_structure": "a calculated one from the Alexandria database"}, "ground_state": {"method": "r²SCAN", "program": "dft", "energy_above_hull_meV_per_atom": 29, "magnetic_order": "ferromagnetic", "kind_of_order_is_decided_in_this_method": false}, "notes_on_the_results": {"notes": ["With 2% less and more volume (steps of 0.02 in ln V), and the shape and atoms relaxed, in the same magnetic order, the pressure changes by +3.45 and −3.10 GPa, which is a bulk modulus of 164 GPa. Each 1% of volume changes a by 0.35% and c by 0.29%.", "The integral of the spin density's size, which is 0.13 μB per atom, changes by +12.60% when squeezed and by −22.00% when stretched. Those make no single slope, as where the spin state changes. The squeezed side alone gives a d ln m/d ln V of −6.30 and the stretched side −11.00, and neither counts as a result.", "The remaining notes are on the crystal's structure and ground state.", "The magnetic order is undecided, since the lowest states are too close to rank with confidence. DFT often gives a metal weak moments that the real one lacks, so this one's may not be real."]}, "run_times": {"this_property": ["r²SCAN relaxation in a fixed cell, 4 runs (12 atoms, 576 k-points, spin-polarised): from 23 s (3 steps) to 49 s (4 steps) on 16 vCPUs (AMD EPYC), summing to 2.6 min.", "r²SCAN relaxation in a fixed cell (12 atoms, 576 k-points, spin-polarised, 3 steps): 91 s on 4 vCPUs (Intel Xeon 6975P-C).", "Together these used 47 vCPU-minutes."]}}